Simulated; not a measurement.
{"formula": "MnPSe4", "space_group": "C2/m", "property": "relaxed structure and formation energy", "method": {"name": "r²SCAN+rVV10", "program": "dft", "known_error": "On layered crystals in our tests, it missed measured formation enthalpies by 0.08 eV per atom and volumes by 1.9% on average. Its competing phases and elements may have used one too. Put on one zero, their energies agreed within 0.13 meV per atom in nine of ten, but about one magnetic run in fifty ended in another state."}, "notes": ["A learned potential took the relaxation's first steps, and DFT finished it. No distortion of lower symmetry was looked for, except any that an order of spins or orbitals brings, so the crystal may be unstable against one.", "The hull is built from a list of measured and predicted phases of these elements, in the same method. Most of those were relaxed by a learned potential and then loosely by DFT, which in a few left the potential's cell as it was.", "In our tests the cohesive energies of 22 transition metals missed by 0.4 eV per atom on average, and a compound carries its elements' errors in proportion.", "The states at the Fermi level are averaged over about 0.1 eV.", "A label such as Se1 counts that element's sites, in the structure's order.", "Our list of phases has no other structure of this formula, so none was compared.", "Without a U, r²SCAN+rVV10 can turn an insulating sulfide or selenide with moments into a metal, as r²SCAN did GaV₄S₈ in our tests, though most such metals had no gap in HSE06 either.", "r²SCAN+rVV10 can give a metal moments that are too large, or that the real one lacks, and can choose the wrong order."], "caution": "Some of these results are doubtful; see the notes after them.", "values": {"formation_energy_eV_per_atom": -0.346, "energy_above_hull_meV_per_atom": 74, "cohesive_energy_eV_per_atom": 3.32, "band_gap_eV": 0.0, "states_at_fermi_level_per_eV_per_atom": 0.24, "unenhanced_sommerfeld_coefficient_mJ_per_K2_per_mol_of_atoms": 0.57, "density_g_per_cm3": 5.23, "volume_Å3_per_atom": 21.28, "magnetic_order": "ferromagnetic", "kind_of_order_is_decided_in_this_method": false, "net_moment_μB_per_formula_unit": 2.34, "dimensions_of_bonding": 2, "is_polar": false, "nearest_neighbours_Å": {"Mn–Se": 2.44, "P–Se": 2.46}, "neighbours": {"Mn": "6 Se (2 at 2.44 and 4 at 2.46 Å) [MnSe₆ octahedron]", "P": "6 Se (2 at 2.46 and 4 at 2.49 Å)", "Se1": "1 Mn at 2.44 Å and 2 P at 2.49 Å", "Se2": "2 Mn at 2.46 Å and 1 P at 2.46 Å"}, "shortest_distances_of_other_pairs_Å": {"Mn–Mn": 3.48}, "lowest_mixture_of_other_formulas": [{"formula": "MnPSe3", "space_group": "R-3", "share_of_atoms": 0.833, "formation_energy_eV_per_atom": -0.504, "structure_is_from": "the Materials Project"}, {"formula": "Se", "share_of_atoms": 0.167}], "energy_above_that_mixture_meV_per_atom": 74}, "structure": {"cell": {"a": 12.133, "b": 3.484, "c": 6.123, "beta": 99.46}, "sites": [["Mn", "2a", 0, 0, 0], ["P", "2d", 0, 0.5, 0.5], ["Se", "4i", 0.1182, 0, 0.363], ["Se", "4i", 0.3838, 0, 0.1306]], "relaxed_in": "r²SCAN+rVV10", "before_relaxation": {"source": "a calculated one from the Alexandria database", "space_group": "C2/m", "cell": {"a": 13.356, "b": 3.511, "c": 6.154, "beta": 98.29}, "sites": [["Mn", "2a", 0, 0, 0], ["P", "2d", 0, 0.5, 0.5], ["Se", "4i", 0.1065, 0, 0.3564], ["Se", "4i", 0.396, 0, 0.1368]]}}, "notes_on_the_results": {"notes": ["Through its 6 Se, Mn shares edges with 2 Mn and 4 P. Through its 6 Se, P shares edges with 4 Mn and 2 P.", "The strongest bonds, judged by their lengths, form layers, and the shortest contact between those is Se–Se at 3.73 Å.", "The formation energy is relative to antiferromagnetic δ-Mn (lower in r²SCAN+rVV10 than its usual form), black P (measured enthalpies usually start from red P or else from white P, which lies higher) and trigonal Se.", "The magnetic order is undecided, since the lowest states are too close to rank with confidence.", "Its electrons could fill whole bands, but these overlap the next by at least 1.03 eV."]}, "run_times": {"relaxation_and_ground_state": ["The learned potential PET-OMat, first guess at the structure, which DFT may not use (6 atoms): 7 s on 4 vCPUs (Intel Xeon).", "r²SCAN+rVV10 single point, 2 runs (6 atoms): 9 s (270 k-points, light settings) and 10 s (80 k-points, spin-polarised) on 4 vCPUs (AMD EPYC).", "r²SCAN+rVV10 single point, 17 runs (spin-polarised, light settings): from 7 s (12 atoms, 144 k-points) to 29 s (24 atoms, 72 k-points) on 16 vCPUs, summing to 3.6 min.", "r²SCAN+rVV10 relaxation, 7 runs (spin-polarised): from 16 s (6 atoms, 324 k-points, 4 steps) to 1.7 min (24 atoms, 192 k-points, 4 steps) on 16 vCPUs (AMD EPYC), summing to 5.2 min.", "r²SCAN+rVV10 single point with band energies (6 atoms, 768 k-points, bands at 477 k-points, spin-polarised): 22 s on 16 vCPUs (AMD EPYC).", "Together these used 2.5 vCPU-hours."]}}